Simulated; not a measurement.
{"formula": "KSc2F7", "space_group": "Cmmm", "property": "point defect", "of": {"defect": "interstitial Sc"}, "method": {"name": "HSE06 supercell at one k-point, with the atoms held where r²SCAN left them after a search in PBEsol, and corrected for its size", "program": "VASP 6.6.1, with our DFT code for the band gap and the permittivities, and pydefect 0.10.1 for the correction"}, "notes": ["Charges from +3 to +1 were calculated, in a supercell of 60 atoms whose images lie 10.2 Å apart. There, at one mean-value k-point, away from Γ, VASP relaxed eight defect structures with PBEsol, and then, with r²SCAN, the best at each charge that the defect held. A relaxation stops, often at its first step in the second functional, once it is predicted to gain under 4 meV more in the first or 8 meV in the second, and that gain is counted. One that runs out of steps may have up to 50 meV left. The size correction (after Kumagai and Oba) uses a static permittivity of 7.5 to 11.6 by axis.", "Each charge's spin was chosen at a k-point that splits degenerate levels, and in PBEsol unless another came close there, so a higher one may be the true one. Only its likeliest places were calculated, so a lower one may have been missed. Only the nearest neighbours are listed, so longer bonds may be left out.", "The remaining notes are on the crystal's structure and ground state.", "The gap of a halide in r²SCAN is typically 25 to 35% too narrow, by our tests."], "caution": "Some of these results are doubtful; see the notes after them.", "values": {"host_band_gap_eV": 8.34, "stable_charges": [3, 2, 1, 0], "further_charges_may_be_stable": true, "transition_levels": [{"charges": "+3/+2", "above_valence_band_eV": 6.04, "below_conduction_band_eV": 2.3}, {"charges": "+2/+1", "above_valence_band_eV": 7.89, "below_conduction_band_eV": 0.45}, {"charges": "+1/0", "above_valence_band_eV": null, "below_conduction_band_eV": null}]}, "structure": {"cell": {"a": 6.525, "b": 10.59, "c": 4.043}, "sites": [["K", "2a", 0, 0, 0], ["Sc", "4j", 0, 0.3068, 0.5], ["F", "2c", 0.5, 0, 0.5], ["F", "4i", 0, 0.2968, 0], ["F", "8q", 0.1893, 0.1444, 0.5]], "relaxed_in": "r²SCAN", "starting_structure": "a calculated one from the Materials Project"}, "ground_state": {"method": "r²SCAN", "program": "our DFT code", "energy_above_hull_meV_per_atom": 0, "magnetic_order": "none"}, "notes_on_the_results": {"notes": ["VASP then ran HSE06 on three of the defect's structures and on the perfect cell, with the atoms held. Those are the states that were stable in r²SCAN or might become so, with any other spin that lay lowest in PBEsol but that neither of the two could hold, and the hybrid hasn't tested any other charge. The valence-band top is the perfect cell's highest level, moved by r²SCAN's step from its k-point to the true top, and the gap of 8.3 eV is HSE06's by our DFT code.", "As the Fermi level rises through the gap, the defect's charge goes from +3 to +2, then +1, then 0. (+3/+2) lies 6.04 eV above the valence-band top and 2.30 eV below the conduction-band bottom. (+2/+1) lies 7.89 eV above the valence-band top and 0.45 eV below the conduction-band bottom. (+1/0) isn't settled: at a charge of 0, its electron might trap itself in so polar a crystal, and no distortion that would trap it was calculated. It isn't known whether the defect can turn negative.", "Counting from the valence-band top, the study from r²SCAN's energies, in the same gap, has (+3/+2) at 5.99 eV; (+2/+1) at 7.42 eV; (+1/0) not settled.", "At a charge of +3, it has 8 F at 2.09 to 2.34 Å, and one K atom has moved 1.2 Å away from it. At a charge of +2, with one unpaired electron and 90% of the atoms' spin on one Sc, it has 8 F at 2.23 to 2.39 Å, and one K atom has moved 1.2 Å away from it. At a charge of +1, it has 7 F at 2.09 to 2.41 Å, and one K atom has moved 1.0 Å away from it.", "At a charge of +3 at least one starting structure didn't settle, or rearranged the whole cell, and is left out. Where Sc has a partly filled d or f shell, its levels are less sure, since its structures and spins come from semilocal functionals, and a hybrid too can misplace such a shell.", "HSE06 often makes so wide a gap too narrow, by a few tenths of an eV or, in the widest, by over 2 eV, so levels may lie further from one edge or both than is given, and one just inside the true gap may be missed."], "on_the_method": {"known_error": "This sort of defect wasn't checked systematically, but donors' levels deeper than 0.1 eV were 0.3 eV from measured ones on average, and anion vacancies' 0.5 eV."}}, "run_times": {"this_property": ["Our DFT code, r²SCAN single point (10 atoms, 72 k-points): 8 s on 4 vCPUs (Intel Xeon).", "Our DFT code, HSE06 single point with band energies (10 atoms, 45 k-points, bands at 3 k-points): 15 s on 16 vCPUs (Intel Xeon).", "Our DFT code, r²SCAN single point with band energies (10 atoms, 175 k-points, bands at 4 k-points): 14 s on 4 vCPUs (Intel Xeon).", "Our DFT code, r²SCAN DFPT Γ-point phonons, permittivity and Born charges with their ground state (10 atoms, 72 k-points, further k-points of its own for the field's response): 17 s on 16 vCPUs (AMD EPYC).", "pydefect, finite-size charge corrections, 14 runs: 1 to 3 s each on 4 vCPUs (AMD EPYC), summing to 30 s.", "Its runs, timed or not, include those on the perfect crystal, and the semilocal search for the defect's structures."]}}